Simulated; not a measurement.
{"formula": "EuBO3", "space_group": "P-1", "property": "magnetic ordering temperature, exchange couplings and magnons", "method": {"name": "r²SCAN+U (U = 5.4 eV on Eu) linear response, with a classical Monte Carlo", "program": "The DFT code and UppASD 6.0.2", "known_error": "Our tests had too few crystals with such spins to give its error."}, "notes": ["These values belong to the calculated collinear order, which may well not be the real one, and another order would have others.", "The spins are turned slightly, with all the electrons free to relax, and the energy is mapped on E = −Σ J e·e over pairs of unit vectors, so a positive J favours parallel spins.", "The response is on a k-mesh of 100 points, with 212 empty bands and a smearing of 0.05 eV.", "The Curie–Weiss temperature is much rougher than an ordering temperature, and can have the wrong sign where couplings compete.", "With the same couplings, quantum spins S would have mean-field and Curie–Weiss temperatures (S + 1)/S times as large as these classical ones.", "The model leaves out the spins' dipolar energy, which matters where they order at a few kelvin.", "With a U the couplings and magnons may still be too strong. Classical spins order too low, which can hide that in the temperature.", "An element's sites are numbered as they come in the structure.", "The remaining notes are on the crystal's structure and ground state.", "A real form can lie above another if it is made at high pressure or temperature. DFT can also misrank two forms, as r²SCAN puts rutile above anatase, and hcp Co above bcc.", "r²SCAN puts Eu's filled 4f levels too high, which narrows the gap of a compound of divalent Eu or closes it, and its volume can be 5% too small. It also binds trivalent Eu too weakly, by about 0.6 eV for each Eu atom beyond its usual error, in our test against measurement.", "Beside the open 4f shell of trivalent Ce, Eu or Yb, the gap in r²SCAN usually opens at the 4f levels, and was 4 to 8 times too narrow in our tests on five oxides.", "r²SCAN can choose the wrong magnetic order, or give one to a crystal that really has none."], "caution": "Some of these results are doubtful; see the notes after them.", "values": {"curie_temperature_K": null}, "structure": {"cell": {"a": 6.257, "b": 6.471, "c": 6.483, "alpha": 92.96, "beta": 106.98, "gamma": 107.3}, "sites": [["Eu", "2i", 0.0462, 0.3363, 0.2664], ["Eu", "2i", 0.4427, 0.2223, 0.8142], ["B", "2i", 0.0198, 0.7797, 0.2405], ["B", "2i", 0.4882, 0.266, 0.2769], ["O", "2i", 0.0365, 0.0338, 0.7752], ["O", "2i", 0.0892, 0.369, 0.6441], ["O", "2i", 0.1493, 0.7124, 0.1286], ["O", "2i", 0.3774, 0.3829, 0.1311], ["O", "2i", 0.3786, 0.8378, 0.7975], ["O", "2i", 0.4465, 0.2537, 0.469]], "relaxed_in": "r²SCAN", "starting_structure": "a measured one from the Crystallography Open Database"}, "ground_state": {"method": "r²SCAN", "program": "dft", "energy_above_hull_meV_per_atom": 35, "magnetic_order": "ferromagnetic"}, "notes_on_the_results": {"notes": ["None of the figures below is given as a value, since its Eu has the moment of the trivalent ion, whose real orbital moment cancels its spin, so that the real crystal may lack the model's spins on Eu.", "In this calculation it is an insulator. Its spins are Eu1 6.00 and Eu2 6.00 μB, with what they induce around them.", "The chief couplings in meV, each with the first atom's number of such neighbours: Eu1–Eu2 +0.12 (1 at 3.79 Å), +0.09 (1 at 3.88 Å), +0.05 (1 at 3.88 Å), +0.02 (1 at 3.94 Å), +0.05 (1 at 4.52 Å), +0.03 (1 at 4.71 Å); Eu1–Eu1 −0.02 (1 at 3.88 Å); Eu2–Eu2 −0.04 (1 at 3.94 Å), 0.00 (1 at 3.97 Å).", "All of one atom's couplings add up to: Eu1 +0.31, Eu2 +0.32 meV. The model fades them out between 7 and 14 Å, and each sum is of the faded ones, though the chief couplings are given whole.", "Cooled in UppASD, the model ends in a spiral with a period of about 17 Å, 0.01 meV per spin below this order. That gain is 5.5% of the cooled state's energy. In that state the Eu1–Eu2 pairs at 3.88 Å that are parallel in this order have a mean cosine of +0.55, and the Eu1–Eu2 pairs at 4.71 Å that are parallel in this order have a mean cosine of −0.05.", "In a classical Monte Carlo (UppASD) the cooled state orders at 0.67 K, against 1.3 K in mean field. That state isn't the collinear order that was calculated. Couplings from small turns may not hold so far from the calculated order, so they suggest only that turning some spins would lower it. The Curie–Weiss temperature is +1.2 K.", "In our tests this response put near neighbours' couplings up to about 4 meV too far in favour of the order that it started from. With couplings as weak as these, that can decide whether the order is stable, and raise its temperature and its magnons' energies and speeds.", "The remaining notes are on the crystal's structure and ground state.", "The crystal lies 35 meV per atom above another structure of this formula, one built by analogy with a form of GdBO₃, in space group C2/c.", "Its Eu has a moment of about 6 μB, which marks it as trivalent, or nearly so. The real trivalent ion has no moment in its ground state, since its orbital moment, which is left out here, cancels its spin. r²SCAN also puts its one empty majority-spin 4f level at or just above the Fermi level, which closes any real gap or makes it far too narrow."]}, "run_times": {"this_property": ["r²SCAN+U single point (20 atoms, 72 k-points, spin-polarised, light settings): 14 s on 16 vCPUs (AMD EPYC).", "r²SCAN+U single point with exchange couplings (20 atoms, 100 k-points, spin-polarised): 13 min on 16 vCPUs (AMD EPYC).", "UppASD, classical Heisenberg Monte Carlo temperature scan with the model's ground state (4 spins and 373 couplings per cell, supercells of some thousands of spins): 34 s on 16 vCPUs (AMD EPYC).", "Together these used 3.6 vCPU-hours."]}}